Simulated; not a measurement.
{"formula": "Rb2MnSnCl6", "space_group": "Fm-3m", "property": "effective masses", "method": {"name": "r²SCAN+U+rVV10 without spin–orbit coupling or phonons, as the bare bands' conductivity masses, averaged over each edge's carriers at 300 K", "program": "The DFT code and BoltzTraP2 26.3.1", "known_error": "We have no test on magnets, whose masses depend strongly on the functional and the U."}, "notes": ["The distance to the next band is the least at one k-point, among the states within 0.1 eV of the edge.", "The masses are averaged over magnetic domains.", "Spin–orbit coupling on its heavy atoms can change the masses markedly.", "The moments are held in their order, which a real crystal may have lost at 300 K. Another order, even of nearly the same energy, can halve or double a heavy mass.", "These masses can depend strongly on the U, and with the same U two codes differed by a quarter in one of our tests. Real carriers in such a crystal may hop as small polarons, which are left out.", "The remaining notes are on the crystal's structure and ground state.", "In our tests on five chlorides and bromides, the gap in r²SCAN with a U was up to 1.5 eV too narrow.", "r²SCAN+U+rVV10 can choose the wrong magnetic order, or give one to a crystal that really has none."], "structure": {"cell": {"a": 10.526}, "sites": [["Rb", "8c", 0.25, 0.25, 0.25], ["Mn", "4a", 0, 0, 0], ["Sn", "4b", 0.5, 0.5, 0.5], ["Cl", "24e", 0.238, 0, 0]], "relaxed_in": "r²SCAN+U+rVV10 (U = 1.7 eV on Mn)", "starting_structure": "a calculated one from the Alexandria database"}, "values": {"electron_mass_mₑ": 0.55, "electron_density_of_states_mass_mₑ": 1.3, "effective_density_of_conduction_states_at_300_K_per_cm3": 3.7e+19, "distance_to_the_next_conduction_band_of_its_spin_eV": 0.36, "hole_mass_mₑ": 1.1, "hole_density_of_states_mass_mₑ": 2.1, "effective_density_of_valence_states_at_300_K_per_cm3": 7.9e+19, "distance_to_the_next_valence_band_of_its_spin_eV": 0.4}, "ground_state": {"method": "r²SCAN+U+rVV10", "program": "dft", "energy_above_hull_meV_per_atom": 41, "magnetic_order": "antiferromagnetic"}, "notes_on_the_results": {"notes": ["The magnetic cell is twice as large as the crystal's primitive cell. That folds the bands, so the next band can be the same one, brought from another wavevector."]}, "run_times": {"this_property": ["r²SCAN+U+rVV10 single point with band energies, 6 runs (20 atoms, 64 k-points, spin-polarised): from 25 s (bands at 34 k-points) to 2.8 min (bands at 320 k-points) on 16 vCPUs, summing to 7.3 min.", "BoltzTraP2, band interpolation and Boltzmann transport (20 atoms, 12 bands, 384 irreducible k-points): 7 s on 4 vCPUs (AMD EPYC).", "Together these used 1.9 vCPU-hours."]}}